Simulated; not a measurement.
{"defect": "a dangling bond on Si, backed by three N", "passivant": "Br", "place": "1.0 Å into the amorphous Si₃N₄ from interface 2, the N face, (000-1), of Al₀.₂₅Ga₀.₇₅N under Si₃N₄", "stack": "Si₃N₄ on the polar faces of Al₀.₂₅Ga₀.₇₅N", "series": ["one dangling bond's passivants (at H168, a dangling bond on Si, backed by three N) in a stack of Si₃N₄ on the polar faces of Al₀.₂₅Ga₀.₇₅N, by the passivant", "Br on the dangling bonds in a stack of Si₃N₄ on the polar faces of Al₀.₂₅Ga₀.₇₅N", "Br, at the dangling bond that H168 leaves in a stack of Si₃N₄ on the polar faces of Al₀.₂₅Ga₀.₇₅N, and in stacks of the same bonding, by the channel's share of Al"], "model": "The clean cell has 292 atoms and is 11.5 × 11.5 Å in the plane. It repeats 12 Å of Al₀.₂₅Ga₀.₇₅N and 11 Å of amorphous Si₃N₄, with no vacuum. In the plane the Al₀.₂₅Ga₀.₇₅N has r²SCAN's lattice constant of GaN (a = 3.184 Å). About a quarter of each plane's cations are Al, at random, but its band edges are an ordered alloy's. The film is one small network of about 3.0 g/cm³, which stands in for the glass. 10% of its atoms are H, which its band edges and permittivity leave out. Interface 1 has ten Ga–N and three Al–N bonds to the film. Interface 2 has seven N–Si bonds to the film, with three threefold N atoms left unbonded to it. Both faces' bonding was chosen by counting electrons, to fill every bond and to offset the crystal's polarisation. In r²SCAN the highest filled level, which lies mostly on N in the film, is 0.5 eV over the channel's valence edge. The cell has one twofold N atom, five fourfold N atoms and one fivefold Si atom. The cell has the bonds of a model of Si₃N₄ on the polar faces of GaN. That is one of 48 networks that were annealed by switching bonds under a model of springs, with 21 H atoms on chosen sorts of site. The learned potential PET-MAD relaxed the lowest, and r²SCAN chose among eight for a low energy, a clean gap, a small field in the channel and a usual density. The cell was aged until 47 anneals and pushes with PET-MAD proposed nothing that r²SCAN put 0.01 eV lower. r²SCAN then relaxed its atoms and its period. A real interface has many local structures, and this is only one.", "method": "Plane-wave PAW DFT in our DFT code, with waves that fade out about a cutoff of 510 eV and end at 561, the one k-point (¼, ¼, ¼) and 0.01 eV of Gaussian smearing. The meta-GGA r²SCAN and the screened hybrid HSE06 each relaxed all the atoms, at a fixed lattice. The learned potential PET-MAD, which knows no charge, relaxed 12 starts of the bare defect and 40 with the passivant, and proposed their forms. Rough neutral single points, and then the relaxed states' orbitals, suggested which charges could be stable with the Fermi level between about 0.0 and 5.0 eV on HSE06's scale below. No charge past ±4 was tried, nor past ±2 in a cell that differs from the clean one only by an O atom or an added H. r²SCAN relaxed the likeliest forms, and any that were built by rule, with the charge +1, 0 or −1 when bare and +2, +1 or 0 with the passivant. In each charge that the passivated one held, it also relaxed any new form among the lowest two that another learned potential found from those forms and 32 or more distortions. For the passivated defect that search had two rounds, whose starts and forms are counted together, repeats included. The second had more and other distortions, and handed up to twice as many forms to r²SCAN. HSE06 relaxed the lowest of them, and further starts. Each charge's lowest state was then solved again with a free spin and a search for lower electronic states. A charge counts only if it stays at the defect, and its periodic images are removed by this study's own solution of Komsa and Pasquarello's model for layered dielectrics. The single points are only of the charges that HSE06 holds. So small a cell can't show a shallow level. A layer's band edges are calculated apart, in the same functional on a k-mesh, and lined up by the potential at its inner atoms. They are the bulk material's, and lack a thin layer's confinement, though a monolayer's are those of the lone sheet. A crystal's have r²SCAN's shift from spin–orbit coupling, which nothing else has, and a glass's lie in the tails of its bands. No energy has vibrations or temperature.", "known_errors": "Against 10 measured activation energies of H₂'s reaction with dangling bonds and of the H's loss, with zero-point terms, HSE06 was 0.35 eV off on average (16% of their size). That missed our marks, but beat predicting no change between like cases. The others' mean misses were: HISS 0.36 eV (17%), r²SCAN 0.39 eV (18%). At the Si and Ge of a channel, its barriers counted from H₂ in the gas were on average 0.33 eV too low (21%), and its energies to free an H atom 0.48 eV too high (18%). Some of the measured barriers count from H₂ dissolved in the oxide, which could move that first error by 0.1 eV (6%) either way. Those are all in Si, SiGe, SiC or SiO₂, and no other material's, passivant's or step's energy was checked. r²SCAN's anharmonic X–H stretches were on average 2.6% from 12 measured ones, some of them on free surfaces. That failed our check, as it did no better between like cases than predicting no change. Against 10 measured levels of dangling bonds at Si and SiC under SiO₂, HSE06 was 0.58 eV off on average (28% of the gap). That failed our check, as it did no better between like cases than predicting no change. On Si its +1/0 levels were on average 0.31 eV too low (28%), and its 0/−1 levels 0.13 eV too high (12%). On SiC those of a C adatom over a second-layer C, which may not be the measured centre, were 2.01 eV too high (62%). On the hollow site, which was tried afterwards, its +1/0 level was 0.43 eV too low (13%), and its 0/−1 level 0.92 eV too high (28%). Against 46 measured levels of main-group defects in bulk crystals, placed in the middle of such stacks' channels, HSE06 gave a value for 43, and was 0.13 eV off on average (7% of the gap). That missed our marks, but beat predicting no change between like cases. Against 24 measured levels of transition metals placed likewise, HSE06 was 0.18 eV off on average (13% of the gap). That passed our check. Against 9 measured levels in insulators, which are less surely assigned, HSE06 gave a value for 7, and was 0.54 eV off on average (8% of the insulator's calculated gap), mostly too low. That missed our marks, but beat predicting no change between like cases. Against 36 measured valence offsets at insulators, HSE06 was 0.73 eV off on average (36% of their size), mostly too low. That missed our marks, but beat predicting no change between like cases. HSE06's isotropic hyperfine couplings were a median of 22% from 9 measured ones. That missed our marks, but beat predicting no change between like cases. This stack's HSE06 barrier for holes from Al₀.₂₅Ga₀.₇₅N into amorphous Si₃N₄, at its (0001) face, is 0.83 eV (19% of the latter layer's calculated gap) under one laboratory's measurement. This stack's HSE06 barrier for electrons from Al₀.₂₅Ga₀.₇₅N into amorphous Si₃N₄, at its (0001) face, is 0.70 eV (94%) over one laboratory's measurement. At the nitride's K centre (a dangling bond on Si with three N behind it), HSE06 had the neutral's spin on that Si, as measured, at 6 of 6 sites, and the measured negative U at 2 of 6 sites (with no value at 1). The mean of its two levels was 1.22 eV too low (27% of the gap). This is no independent check. A 4×4 k-mesh moved r²SCAN's formation energies of seven defects by up to 0.03 eV (about 1%) in a stack on Si that is 12 Å wide, and a Si vacancy's by 0.18 eV (about 5%) in one of 11 Å. The search for forms had one round unless the method says two, and it can miss a lower one, above all in a glass. After one round, a harder search put some charge over 0.1 eV lower in r²SCAN in 18 of 70 random defects, by 0.55 eV on average (19% of those formation energies) and up to 1.3. After two, a third round did so in 8 of 50 others, by 0.47 eV on average (23% of those formation energies) and up to 1.0. A state with fewer than two unpaired electrons had our DFT code's light search for lower electronic states, and its standard one lowered none of 180 such states. In 139 defects, VASP's r²SCAN levels on the same structures differed by 0.02 eV on average (0.8% of the first layer's HSE06 gap). In 73 cases drawn at random, a wider search from another seed found a passivated form over 0.1 eV lower in r²SCAN for 21, by up to 3.44 eV (74% of its binding energy). In 69 cases, VASP's r²SCAN binding energy on the same structures differed by 0.03 eV on average (0.5%).", "notes": ["The stack was built round an H atom at this site, so a larger passivant may have less room than one that was there as the insulator grew.", "In each charge the search preferred forms in which the passivant stays as a cap on that atom. One with other bonds can be lower.", "In HSE06 the valence band of amorphous Si₃N₄ reaches into the gap of Al₀.₂₅Ga₀.₇₅N, to 0.53 eV, so a level or a Fermi level under that lies in that band.", "With the passivant: Other charges were tried only in r²SCAN, which gave none that HSE06 took up. This cell can't show a shallow level."], "conventions": "Edges, levels and orbitals count from each functional's own valence edge of Al₀.₂₅Ga₀.₇₅N, where that layer comes nearest to the bare defect. A built-in field makes that edge vary with depth, which moves any energy that changes the charge. A binding energy is what it takes to remove the passivant, and a reaction energy is negative where passivation gives energy off. An energy at an edge or at mid-gap has the Fermi level there in Al₀.₂₅Ga₀.₇₅N, and each defect in its lowest held charge. Atoms keep their numbers in the clean stack, added ones follow those, and z runs across the layers. Each near atom is at its periodic image nearest the defect, so a bond may cross the cell's edge. An IAO charge is an atom's charge in our DFT code's intrinsic atomic orbitals.", "band_edges_eV": {"HSE06": {"Al₀.₂₅Ga₀.₇₅N": {"valence": 0.0, "conduction": 3.72}, "amorphous Si₃N₄": {"valence": 0.53, "conduction": 4.98}}, "HISS": {"Al₀.₂₅Ga₀.₇₅N": {"valence": 0.0, "conduction": 4.6}, "amorphous Si₃N₄": {"valence": 0.49, "conduction": 5.76}}, "TASK": {"Al₀.₂₅Ga₀.₇₅N": {"valence": 0.0, "conduction": 3.68}, "amorphous Si₃N₄": {"valence": 0.62, "conduction": 5.13}}, "r²SCAN": {"Al₀.₂₅Ga₀.₇₅N": {"valence": 0.0, "conduction": 2.9}, "amorphous Si₃N₄": {"valence": 0.61, "conduction": 4.17}}, "G₀W₀ from HSE06, in the bulk crystal, on HSE06's scale, with no like correction to the defect's levels": {"known_error": "G₀W₀'s edges aren't shown to be better than the hybrids'. It has no vertex terms or vibrations, its gap of Si is 1.41 eV, or 26% over the 1.12 measured at room temperature, and a start from r²SCAN made seven crystals' gaps 6 to 15% narrower.", "Al₀.₂₅Ga₀.₇₅N": {"valence": -0.83, "conduction": 3.66}}}, "binding_energy_eV": {"against a free Br atom": {"with both in charge 0": {"HSE06": 2.5, "HISS": 2.68, "r²SCAN": 2.6}, "at the valence edge": {"HSE06": -0.73, "HISS": -0.9, "r²SCAN": 0.06}, "at mid-gap": {"HSE06": 1.13, "HISS": 1.4, "r²SCAN": 1.51}, "at the conduction edge": {"HSE06": 2.22, "HISS": 2.1, "r²SCAN": 2.6}}}, "reaction_energy_at_mid-gap_eV": {"exchanging atoms with Br₂ molecules": {"HSE06": 0.01, "HISS": -0.34, "r²SCAN": -0.36}, "from HBr, giving off 1/2 H₂": {"HSE06": 0.55, "HISS": 0.22, "r²SCAN": 0.17}}, "effect on the gap of Al₀.₂₅Ga₀.₇₅N": {"bare, it has a deep level in the gap; with the passivant, it is neutral across the gap": ["HSE06", "HISS", "r²SCAN"]}, "lowest_held_charges_as_the_Fermi_level_rises_through_that_gap": {"bare": {"HSE06": ["+1", "0", "−1"], "HISS": ["+1", "0", "−1"], "TASK": ["+1", "0", "−1"], "r²SCAN": ["+1", "0"]}, "passivated": {"HSE06": ["0"], "HISS": ["0"], "r²SCAN": ["0"]}}, "charge_transition_levels_eV": {"bare": {"+1/0": {"HSE06": 3.23, "HISS": 3.58, "TASK": 2.84, "r²SCAN": 2.54}, "0/−1": {"HSE06": 3.44, "HISS": 4.03, "TASK": 3.32, "r²SCAN": 2.93}}, "passivated": "No deep level was found."}, "agreement_of_the_functionals": {"spread_of_the_binding_energy_at_mid-gap": "0.38 eV, or 34% of HSE06's binding energy", "all_give_the_reaction_with_the_elements_one_sign": false, "all_give_one_effect_on_the_gap": true}, "bare_at_mid-gap_in_HSE06": [{"charge": "+1", "net_spin_moment_mu_B": 0, "atoms": [{"atom": "Si167", "bonds_angstrom": {"N259": 1.722, "N248": 1.753, "N8": 1.784, "N7": 1.938}, "bond_angles_degrees": [94.6, 105.6, 111.0, 113.3, 114.6, 116.6], "iao_charge": 1.46, "iao_charge_in_the_clean_stack": 1.28}], "new_bonds_angstrom": {"N7–Si167": 1.94}, "largest_move_of_a_host_atom_angstrom": {"within 5 Å": 1.27, "beyond": 0.14}, "included_correction_for_periodic_images_eV": 0.1}], "passivated_in_HSE06": [{"charge": "0", "net_spin_moment_mu_B": 0, "atoms": [{"atom": "Br293", "bonds_angstrom": {"Si167": 2.216}, "iao_charge": -0.12}, {"atom": "Si167", "bonds_angstrom": {"N259": 1.721, "N8": 1.736, "N248": 1.774, "Br293": 2.216}, "bond_angles_degrees": [98.7, 101.5, 108.7, 112.0, 114.9, 118.5], "iao_charge": 1.35, "iao_charge_in_the_clean_stack": 1.28}], "new_bonds_angstrom": {"Si167–Br293": 2.22}, "largest_move_of_a_host_atom_angstrom": {"within 5 Å": 0.24, "beyond": 0.07}, "included_correction_for_periodic_images_eV": 0.0, "near_atoms_angstrom": {"Br293": [-0.38, 1.0, -0.28], "Si167": [0.38, -1.0, 0.28], "N8": [0.39, -0.81, 2.0], "N259": [-0.87, -2.02, -0.32], "N248": [1.92, -1.28, -0.55], "N273": [0.01, -0.73, -2.65], "H163": [-0.42, 2.41, 1.3], "Al23": [-0.94, 0.49, 2.68], "Si195": [-0.51, -2.24, -2.0], "Si227": [-1.14, 0.7, -2.95], "Si189": [1.67, -1.54, -2.32], "H174": [2.51, 1.75, 1.13], "N11": [-0.46, 2.31, 2.31], "Ga26": [2.14, -0.22, 2.66], "N252": [2.06, 1.3, -2.5], "N271": [-0.54, 2.43, -2.64], "Ga20": [-0.03, -2.64, 2.64], "Si219": [3.55, -1.18, 0.1], "Si188": [-2.0, -3.21, 0.31]}}], "higher_forms_with_the_passivant": {"charge 0": {"r²SCAN": [{"eV_higher": 0.55, "net_spin_moment_mu_B": 0, "new_bonds_angstrom": {"Si167–Br293": 2.22, "Si190–N244": 2.05, "Si195–N288": 1.86}, "broken_bonds_angstrom": {"Si190–N288": 3.74, "Si195–N235": 3.5}}, {"eV_higher": 0.83, "net_spin_moment_mu_B": 0, "new_bonds_angstrom": {"H163–N263": 1.03, "Si167–Br293": 2.23}, "broken_bonds_angstrom": {"N11–H163": 2.59}}]}}, "charges_tried_and_not_held_with_the_passivant": {"r²SCAN": {"+2": "a hole lay in the stack's own filled states, wholly or in part", "+1": "a hole lay in the stack's own filled states, wholly or in part"}}, "run_times": ["r²SCAN relaxation in our DFT code, 7 runs (291 to 292 atoms): 58 to 359 s each on 16 vCPUs (AMD EPYC, Intel Xeon).", "search of the defect's forms with the learned potential PET-MAD, 3 runs (291 to 292 atoms): 282 to 483 s each on 16 vCPUs (AMD EPYC, Intel Xeon).", "r²SCAN single point with a search for lower states in our DFT code, 4 runs (291 to 292 atoms): 137 to 439 s each on 16 vCPUs (AMD EPYC, Intel Xeon).", "r²SCAN rough single points on the proposed forms in our DFT code, 2 runs (291 to 292 atoms): 106 to 137 s each on 16 vCPUs (AMD EPYC 9755, Intel Xeon).", "HSE06 relaxation in our DFT code (292 atoms): 342 s on 16 vCPUs (AMD EPYC).", "HSE06 single point with a search for lower states in our DFT code, 4 runs (291 to 292 atoms): 37 to 44 s each on one H200.", "HSE06 relaxation in our DFT code, 3 runs (291 atoms): 22 to 30 s each on one H200.", "HISS single point with a search for lower states in our DFT code, 4 runs (291 to 292 atoms): 51 to 62 s each on one H200.", "TASK single point with a search for lower states in our DFT code, 4 runs (291 to 292 atoms): 134 to 349 s each on 16 vCPUs (AMD EPYC, Intel Xeon).", "r²SCAN relaxation in our DFT code, 6 runs (292 atoms): 12 to 23 s each on one H100.", "relaxations with a learned potential, and not DFT, 2 runs (292 atoms): 8 to 17 s each on one shared H100.", "r²SCAN single point with a search for lower states in our DFT code (292 atoms): 12 s on one H100.", "HSE06 relaxation in our DFT code (292 atoms): 18 s on one H100.", "HSE06 single point with a search for lower states in our DFT code (292 atoms): 42 s on one H100.", "HISS single point with a search for lower states in our DFT code (292 atoms): 53 s on one H100."]}